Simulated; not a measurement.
{"material": "amorphous SiO₂/largely crystalline HfO₂ with an oxide layer of 50% La and 50% Li", "family": "dipole layers between amorphous silica and largely crystalline hafnia", "design": {"dopant": "La", "codopant": "Li", "share": 50}, "added_cations_1e14_per_cm2": {"La": 3.63, "Li": 3.63}, "method": "Learned potentials made this structure. NEP89 quenched the two films, and PET-MAD relaxed them, and then, with every mass set to 25 u, melted the middle of the stack at 5000 K, held it at 3200 K for 4.5 ps, cooled it to 1400 K in 9 ps and then to 100 K, and relaxed it. r²SCAN at 500 eV (PAW, Γ point, dipole correction) then relaxed it for up to 12 steps, towards 0.12 eV/Å. Atoms tagged 0 stayed where the potentials put them, and those tagged 2 moved as one body. The undoped stacks' and crystalline oxides' values were calculated beforehand in the DFT code, with the same PAW files. A threshold shift is the vacuum step of a blank, which is the same stack with a layer of HfO₂, less this stack's.", "check_against_measurements": "This method missed its check: for six elements, differences between mean shifts were 0.32 V off, where 0.25 was allowed and predicting no change gives 0.44. That supports a large change's direction, and not its size. The other quantities are unchecked. No measured shift was compared for Li.", "limits": "There is no silicon channel, gate metal or fixed charge, and the layer was put at the interface by hand. The potentials have no explicit long-range electrostatics. PET-MAD's energies favour large dipoles more than r²SCAN's do, so it probably exaggerates differences between layers. The slab's free faces can set its gap. The melt's height is fixed by an assumed volume for each oxide, which the added thickness mostly repeats.", "note": "This is one small glass. Its step scatters from glass to glass by 0.6 to 1.2 V, depending on the layer, so only the mean of many is a prediction. A state's shares are as the DFT code divides it among the atoms, and another division would give other shares.", "zero_of_the_shifts": "The blank only adds HfO₂ to HfO₂, which should shift nothing, yet its vacuum step lies 0.26 ± 0.05 V from that of the stack with no layer, for an unknown cause. So the zero of these shifts is unsure by about that much, and those from the blank were mostly more negative than the measured ones.", "threshold_shift_of_all_cells_V": {"mean": -0.989, "standard_error": 0.079, "cells": 128, "mean_from_the_stack_with_no_layer": -0.724}, "r2SCAN": {"vacuum_step_hafnia_less_silica_eV": -1.74, "slab_gap_eV": 3.877, "highest_filled_state_shares": {"O": 0.95, "Si": 0.01, "Hf": 0.03, "Li": 0.01, "La": 0.0}, "lowest_empty_state_shares": {"O": 0.47, "Si": 0.0, "Hf": 0.51, "Li": 0.01, "La": 0.01}, "threshold_shift_V": 0.649, "largest_force_left_eV_per_angstrom": 0.094, "dopants": {"La": {"effective_coordination_number": 5.77, "oxygen_bond_angstrom": 2.471, "share_of_its_oxygens_on_Si": 0.55, "share_of_its_oxygens_on_Hf": 0.6}, "Li": {"effective_coordination_number": 3.67, "oxygen_bond_angstrom": 2.001, "share_of_its_oxygens_on_Si": 0.41, "share_of_its_oxygens_on_Hf": 0.59}}, "Si_O_Si_bridges": 41, "oxygens_on_one_Si": 14, "O_O_bonds": 0}, "structure_from_the_learned_potentials": {"cell_angstrom": [10.5, 10.5, 29.0], "elements": "O O O Si O O Si Si O O O O O O Si O O Si Si O O O Si O O Si Si Si Si O O O Si Si O O O O O O O O O Si O Si O O O O O O Si Si Si O Si O Si O Si O O Si O Si Si O O O O O O O Hf Hf O O O Hf O O O Hf O Hf Hf O O O O Hf O Hf O O Hf O Hf O Hf O O Hf O Hf O O O O O O Hf O O O O Hf Hf Hf O O O O O Hf O Hf O O O Hf Hf Hf O O Hf O Hf O O O O O O Li La O O La O La O Li O Li La O Li O", "tags": "0101010001001100011110011111000000101000011100110011001110000000111100112121111221111222211111112111122221221222211122112221111212112112212211211111111111111111", "positions_angstrom": [[1.491, 1.993, 8.993], [2.143, 4.343, 10.319], [9.067, 2.102, 5.487], [4.979, 8.994, 11.86], [9.126, 8.83, 7.645], [0.04, 4.165, 12.369], [10.117, 4.784, 8.369], [3.852, 3.66, 6.656], [1.049, 8.034, 7.711], [5.127, 8.369, 10.389], [8.272, 7.332, 5.644], [5.706, 0.946, 8.214], [7.037, 2.184, 9.9], [0.259, 10.196, 9.249], [5.2, 6.271, 7.271], [8.322, 10.027, 5.449], [3.523, 3.583, 8.216], [0.695, 1.055, 10.012], [9.938, 4.878, 16.171], [8.362, 5.024, 16.557], [7.463, 10.141, 10.01], [2.605, 4.09, 5.744], [10.39, 8.672, 8.647], [0.455, 0.073, 14.012], [10.417, 8.029, 13.441], [7.033, 2.497, 11.493], [7.726, 10.169, 11.616], [9.737, 3.533, 11.164], [1.323, 4.971, 6.118], [8.034, 4.657, 5.841], [4.728, 7.453, 6.265], [4.507, 6.543, 8.718], [7.152, 0.854, 8.965], [3.943, 8.838, 6.56], [2.644, 7.73, 10.376], [4.949, 4.838, 6.566], [9.939, 4.649, 9.945], [9.481, 3.463, 7.665], [6.614, 1.457, 5.768], [8.233, 0.871, 7.746], [0.058, 4.29, 5.379], [6.537, 9.305, 12.398], [10.025, 1.996, 10.66], [3.9, 7.884, 9.404], [1.112, 4.947, 7.746], [1.286, 8.006, 6.099], [8.179, 3.64, 11.635], [1.708, 0.529, 11.225], [4.82, 10.1, 6.134], [6.773, 6.34, 7.532], [5.706, 2.808, 12.314], [10.39, 7.779, 9.977], [9.26, 3.594, 6.048], [5.319, 1.043, 6.624], [2.682, 3.089, 9.503], [1.952, 6.474, 13.654], [3.194, 1.179, 11.737], [9.29, 6.03, 7.729], [9.034, 8.709, 6.02], [0.013, 8.662, 5.371], [8.076, 6.075, 6.648], [2.578, 8.879, 5.71], [1.52, 6.485, 5.621], [8.101, 0.973, 6.123], [9.206, 9.654, 11.987], [0.797, 7.225, 14.556], [9.802, 9.55, 13.508], [4.764, 8.106, 15.637], [3.565, 8.89, 8.14], [4.25, 2.17, 6.228], [3.583, 2.188, 10.543], [7.636, 1.156, 12.22], [6.911, 5.38, 22.923], [0.278, 5.223, 17.564], [4.199, 5.617, 23.023], [4.598, 9.642, 19.272], [0.336, 2.272, 17.915], [2.834, 3.14, 16.861], [1.493, 8.274, 15.562], [4.315, 1.714, 23.062], [8.223, 0.266, 23.065], [4.983, 5.094, 14.303], [8.756, 4.042, 19.13], [7.772, 9.172, 18.565], [3.664, 5.758, 18.737], [6.98, 7.308, 22.236], [1.417, 3.573, 21.454], [5.277, 7.33, 23.456], [10.497, 3.497, 23.042], [8.557, 9.833, 14.526], [9.393, 10.416, 18.305], [2.309, 4.774, 17.71], [1.634, 0.176, 19.453], [2.32, 1.654, 18.123], [8.265, 1.443, 20.743], [3.321, 8.547, 18.149], [9.573, 9.088, 22.858], [0.905, 6.963, 19.695], [4.577, 7.034, 17.53], [8.998, 7.554, 18.431], [9.276, 1.946, 19.061], [8.039, 8.066, 23.629], [8.326, 6.19, 21.092], [9.189, 5.117, 22.616], [5.706, 1.964, 21.629], [6.968, 3.84, 17.748], [2.729, 2.124, 21.981], [4.909, 5.404, 21.208], [7.988, 2.087, 17.516], [2.345, 5.03, 22.46], [2.994, 0.006, 23.222], [8.498, 9.021, 21.148], [6.401, 3.886, 21.475], [7.312, 3.689, 14.321], [3.42, 9.577, 20.913], [2.272, 3.546, 19.512], [10.272, 6.777, 23.102], [4.188, 8.944, 22.692], [6.601, 9.23, 14.924], [5.567, 2.658, 14.346], [4.646, 3.664, 23.537], [5.507, 0.025, 23.183], [8.034, 3.304, 22.521], [6.506, 0.0, 19.493], [5.889, 8.11, 18.642], [9.601, 5.905, 19.349], [6.077, 3.787, 19.502], [9.4, 1.809, 22.399], [10.155, 3.494, 15.407], [0.221, 0.36, 23.01], [6.014, 5.649, 16.981], [6.82, 5.499, 15.134], [6.843, 0.124, 21.557], [3.811, 6.68, 14.461], [1.664, 0.4, 16.63], [2.892, 7.358, 22.918], [1.702, 0.228, 21.489], [7.07, 9.644, 16.768], [1.309, 6.835, 21.711], [5.814, 8.778, 21.289], [0.267, 1.926, 20.848], [0.064, 5.084, 21.048], [0.851, 8.804, 21.825], [4.177, 0.78, 18.221], [10.292, 6.138, 15.204], [4.235, 4.415, 19.761], [1.143, 6.098, 11.222], [7.138, 7.308, 14.527], [3.189, 1.631, 13.293], [2.803, 10.313, 14.779], [4.288, 8.135, 13.041], [0.966, 8.839, 18.114], [4.182, 10.384, 11.719], [5.918, 1.113, 17.048], [3.078, 6.069, 16.262], [1.368, 9.089, 10.654], [9.874, 1.24, 15.958], [5.769, 2.991, 16.357], [9.205, 3.792, 13.68], [5.58, 0.62, 14.763]]}, "structure_after_r2SCAN": {"cell_angstrom": [10.5, 10.5, 29.0], "elements": "O O O Si O O Si Si O O O O O O Si O O Si Si O O O Si O O Si Si Si Si O O O Si Si O O O O O O O O O Si O Si O O O O O O Si Si Si O Si O Si O Si O O Si O Si Si O O O O O O O Hf Hf O O O Hf O O O Hf O Hf Hf O O O O Hf O Hf O O Hf O Hf O Hf O O Hf O Hf O O O O O O Hf O O O O Hf Hf Hf O O O O O Hf O Hf O O O Hf Hf Hf O O Hf O Hf O O O O O O Li La O O La O La O Li O Li La O Li O", "tags": "0101010001001100011110011111000000101000011100110011001110000000111100112121111221111222211111112111122221221222211122112221111212112112212211211111111111111111", "positions_angstrom": [[1.491, 1.993, 8.993], [2.129, 4.33, 10.311], [9.067, 2.102, 5.487], [4.986, 8.974, 11.828], [9.126, 8.83, 7.645], [0.067, 4.126, 12.362], [10.117, 4.784, 8.369], [3.852, 3.66, 6.656], [1.049, 8.034, 7.711], [5.139, 8.402, 10.34], [8.272, 7.332, 5.644], [5.706, 0.946, 8.214], [7.082, 2.18, 9.892], [0.28, 10.186, 9.27], [5.2, 6.271, 7.271], [8.322, 10.027, 5.449], [3.523, 3.583, 8.216], [0.715, 1.051, 10.022], [9.961, 4.652, 16.045], [8.388, 4.807, 16.428], [7.448, 10.122, 9.982], [2.605, 4.09, 5.744], [10.39, 8.672, 8.647], [0.494, -0.137, 13.878], [10.384, 7.831, 13.342], [7.07, 2.454, 11.49], [7.746, 10.117, 11.575], [9.756, 3.518, 11.152], [1.323, 4.971, 6.118], [8.034, 4.657, 5.841], [4.728, 7.453, 6.265], [4.507, 6.543, 8.718], [7.152, 0.854, 8.965], [3.943, 8.838, 6.56], [2.66, 7.733, 10.389], [4.949, 4.838, 6.566], [9.927, 4.645, 9.944], [9.481, 3.463, 7.665], [6.614, 1.457, 5.768], [8.233, 0.871, 7.746], [0.058, 4.29, 5.379], [6.553, 9.257, 12.357], [10.033, 1.979, 10.658], [3.9, 7.883, 9.395], [1.112, 4.947, 7.746], [1.286, 8.006, 6.099], [8.205, 3.603, 11.651], [1.742, 0.558, 11.237], [4.82, 10.1, 6.134], [6.773, 6.34, 7.532], [5.696, 2.711, 12.24], [10.395, 7.768, 9.968], [9.26, 3.594, 6.048], [5.319, 1.043, 6.624], [2.681, 3.086, 9.496], [1.998, 6.446, 13.6], [3.235, 1.199, 11.731], [9.29, 6.03, 7.729], [9.034, 8.709, 6.02], [0.013, 8.662, 5.371], [8.076, 6.075, 6.648], [2.578, 8.879, 5.71], [1.52, 6.485, 5.621], [8.101, 0.973, 6.123], [9.218, 9.558, 11.898], [0.762, 7.061, 14.5], [9.81, 9.368, 13.409], [4.75, 7.927, 15.549], [3.565, 8.89, 8.14], [4.25, 2.17, 6.228], [3.607, 2.194, 10.526], [7.676, 1.098, 12.201], [6.97, 5.154, 22.782], [0.311, 5.006, 17.422], [4.258, 5.391, 22.882], [4.637, 9.422, 19.127], [0.392, 2.052, 17.793], [2.891, 2.953, 16.733], [1.303, 8.103, 15.589], [4.374, 1.488, 22.921], [8.282, 0.039, 22.924], [4.984, 4.873, 14.204], [8.796, 3.818, 19.018], [7.806, 8.972, 18.391], [3.727, 5.524, 18.598], [7.039, 7.081, 22.096], [1.475, 3.347, 21.313], [5.336, 7.104, 23.315], [10.555, 3.271, 22.901], [8.564, 9.639, 14.424], [9.431, 10.208, 18.132], [2.351, 4.573, 17.577], [1.705, -0.014, 19.319], [2.38, 1.457, 17.983], [8.321, 1.214, 20.605], [3.352, 8.307, 18.051], [9.632, 8.862, 22.717], [0.953, 6.723, 19.547], [4.617, 6.824, 17.41], [9.028, 7.346, 18.311], [9.318, 1.761, 18.922], [8.098, 7.839, 23.488], [8.385, 5.964, 20.951], [9.248, 4.891, 22.476], [5.765, 1.738, 21.488], [6.979, 3.603, 17.591], [2.788, 1.898, 21.84], [4.968, 5.178, 21.067], [8.056, 1.892, 17.359], [2.403, 4.804, 22.319], [3.052, -0.22, 23.081], [8.557, 8.795, 21.007], [6.46, 3.66, 21.334], [7.277, 3.457, 14.242], [3.479, 9.365, 20.779], [2.315, 3.335, 19.374], [10.331, 6.551, 22.962], [4.247, 8.718, 22.551], [6.581, 9.042, 14.777], [5.46, 2.48, 14.259], [4.705, 3.438, 23.396], [5.566, -0.201, 23.042], [8.093, 3.078, 22.38], [6.554, -0.225, 19.351], [5.939, 7.893, 18.492], [9.639, 5.69, 19.212], [6.126, 3.551, 19.361], [9.459, 1.583, 22.258], [10.182, 3.266, 15.289], [0.28, 0.133, 22.869], [6.036, 5.421, 16.822], [6.853, 5.29, 14.992], [6.902, -0.102, 21.416], [3.874, 6.498, 14.355], [1.748, 0.224, 16.476], [2.951, 7.131, 22.777], [1.761, 0.002, 21.348], [7.07, 9.456, 16.613], [1.367, 6.609, 21.57], [5.872, 8.552, 21.148], [0.319, 1.71, 20.71], [0.119, 4.858, 20.906], [0.909, 8.578, 21.684], [4.226, 0.544, 18.063], [10.295, 5.886, 15.037], [4.293, 4.179, 19.622], [1.12, 6.101, 11.215], [7.075, 7.114, 14.372], [3.287, 1.658, 13.295], [2.871, 10.136, 14.636], [4.325, 8.092, 13.006], [0.973, 8.632, 18.007], [4.18, 10.366, 11.747], [5.87, 0.859, 16.892], [3.103, 5.881, 16.122], [1.379, 9.086, 10.643], [9.92, 1.018, 15.836], [5.743, 2.728, 16.265], [9.198, 3.608, 13.619], [5.471, 0.391, 14.659]]}, "run_times": ["melt and quench of 2 cells with the learned potential PET-MAD, 64 runs (160 atoms): 3,018 to 5,734 s each on 4 vCPUs (AMD EPYC, Intel Xeon).", "r²SCAN relaxation, 128 runs (160 atoms): 147 to 932 s each on 16 vCPUs (AMD EPYC, Intel Xeon).", "HSE06 single point, 4 runs (160 atoms): 391 to 880 s each on 16 vCPUs (AMD EPYC, Intel Xeon)."]}